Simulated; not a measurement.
{"formula": "Ag2Se", "space_group": "Cmcm", "property": "orbital make-up of the electronic states", "method": {"name": "r²SCAN, with Löwdin's projections of the states", "program": "our DFT code", "known_error": "In our tests on 61 crystals, our DFT code and VASP agreed within 0.05 eV on a centre and 1 point on a share nine times in ten, but another choice of orbitals often changes a share by 10 to 60% of itself, and typically moves a centre by 0.1 eV, or by 0.3 for an early metal's d and 0.7 for a metal's p."}, "notes": ["Our DFT code projects the states on free atoms' orbitals, made orthogonal by Löwdin's method, and our own script averages over energy, so counts and shares are approximate.", "A shell's centre is the mean energy of the middle 80% of its filled states, over all its element's atoms, and its marks are the means around their 10% and 90% points. Its count includes its share of the bonds, so a formally empty shell has one too.", "Energies are from the valence-band top, and states are counted down to −12 eV, or −17 for Se 4p. A shell may have gaps between its marks, so its centre is a mean and needn't be a level. Weight in a distant band can pull a mark far out, and the centre too.", "The shares of the highest filled and the lowest empty state are means over any states that are degenerate with them. Those within 0.3 eV can differ, since a flatter band nearby can outweigh that state.", "These states are calculated without spin–orbit coupling, which would split Se 4p.", "The remaining notes are on the crystal's structure and ground state.", "A crystal with this formula and space group has been made, but this one began from another, predicted structure, and needn't have the same arrangement of atoms.", "r²SCAN puts Cu's and Ag's filled d levels too high, so such a compound's gap is typically 0.6 to 1.1 eV too narrow, and can close."], "caution": "Some of these results are doubtful; see the notes after them.", "values": {"filled_shells": {"Ag 4d": {"electrons_per_atom": 9.8, "centre_eV": -3.96, "lower_mark_eV": -5.2, "upper_mark_eV": -2.7}, "Se 4p": {"electrons_per_atom": 4.8, "centre_eV": -3.14, "lower_mark_eV": -5.7, "upper_mark_eV": -0.9}}, "shares_within_0.3_eV_of_the_valence_band_top_percent": {"Se 4p": 64, "Ag 4d": 32, "the rest": 5}, "shares_within_0.3_eV_of_the_conduction_band_bottom_percent": {"Se 4p": 34, "Ag 4d": 18, "the rest": 48}, "shares_of_the_highest_filled_state_percent": {"Se 4p": 66, "Ag 4d": 32, "the rest": 2}, "shares_of_the_lowest_empty_state_percent": {"Se 4p": 23, "Ag 4d": 16, "the rest": 61}}, "structure": {"cell": {"a": 4.706, "b": 7.779, "c": 7.507}, "sites": [["Ag", "4a", 0, 0, 0], ["Ag", "4c", 0, 0.4323, 0.25], ["Se", "4c", 0, 0.783, 0.25]], "relaxed_in": "r²SCAN", "starting_structure": "a calculated one from the Open Quantum Materials Database"}, "ground_state": {"method": "r²SCAN", "program": "our DFT code", "energy_above_hull_meV_per_atom": 18, "magnetic_order": "none"}, "notes_on_the_results": {"notes": ["The rest of the states lies in shells that aren't named, such as most elements' outer s, or in no orbital, as between the atoms. At the conduction-band bottom it is so large that the named shells are a poor description. Most metals' empty p shells aren't projected on, so their neighbours' counts and shares take in part of that weight.", "The remaining notes are on the crystal's structure and ground state.", "The crystal lies 18 meV per atom above another structure of this formula, a measured one (COD 2230972) in space group P2_12_12_1."]}, "run_times": {"this_property": ["Our DFT code, r²SCAN single point with density of states (6 atoms, 144 k-points, 1,568-point k-mesh for the density of states): 14 s on 16 vCPUs (Intel Xeon)."]}}